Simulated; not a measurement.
{"formula": "LaAuSi", "space_group": "P-6m2", "property": "relaxed structure and formation energy", "method": {"name": "r²SCAN", "program": "our DFT code", "known_error": "On alloys and other crystals with few anions or none in our tests, it missed measured formation enthalpies by 0.05 eV per atom and volumes by 1.5% on average. Its competing phases and elements may have used any of our builds. Put on one zero, their energies agreed within 0.13 meV per atom in nine of ten, but about one magnetic run in fifty ended in another state."}, "notes": ["A learned potential took the relaxation's first steps, and DFT finished it. No distortion of lower symmetry was looked for, except any that an order of spins or orbitals brings, so the crystal may be unstable against one.", "The values with spin–orbit coupling rest on a further run, with no atom moved. All the others leave it out. In our tests on six compounds, our DFT code and VASP differed by 0.01 eV per atom on average in the coupling's effect on the formation energy.", "The hull is built from a list of measured and predicted phases of these elements, in the same method. Most of those were relaxed by a learned potential and then loosely by DFT, which in a few left the potential's cell as it was.", "In our tests the cohesive energies of 22 transition metals missed by 0.4 eV per atom on average, and a compound carries its elements' errors in proportion.", "The states at the Fermi level are averaged over about 0.1 eV.", "The formation energy is relative to double hcp La, fcc Au and diamond Si."], "caution": "Some of these results are doubtful; see the notes after them.", "structure": {"cell": {"a": 4.34, "c": 4.313}, "sites": [["La", "1a", 0, 0, 0], ["Au", "1d", "1/3", "2/3", 0.5], ["Si", "1f", "2/3", "1/3", 0.5]], "relaxed_in": "r²SCAN", "before_relaxation": {"source": "a calculated one from the Alexandria database", "space_group": "P-6m2", "cell": {"a": 4.362, "c": 4.29}, "sites": [["La", "1a", 0, 0, 0], ["Au", "1d", "1/3", "2/3", 0.5], ["Si", "1f", "2/3", "1/3", 0.5]]}}, "values": {"formation_energy_eV_per_atom": -0.927, "energy_above_hull_meV_per_atom": 13, "cohesive_energy_eV_per_atom": 4.93, "band_gap_eV": 0.0, "states_at_fermi_level_per_eV_per_atom": 0.72, "unenhanced_sommerfeld_coefficient_mJ_per_K2_per_mol_of_atoms": 1.7, "density_g_per_cm3": 8.59, "volume_Å3_per_atom": 23.45, "magnetic_order": "none", "formation_energy_with_spin_orbit_eV_per_atom": -0.959, "band_gap_with_spin_orbit_eV": 0.0, "states_at_fermi_level_with_spin_orbit_per_eV_per_atom": 0.72, "dimensions_of_bonding": 3, "is_polar": false, "nearest_neighbours_Å": {"Au–Si": 2.51, "La–Si": 3.31}, "neighbours": {"La": "6 Si at 3.31 Å and 6 Au at 3.31 Å", "Au": "3 Si at 2.51 Å and 6 La at 3.31 Å", "Si": "3 Au at 2.51 Å and 6 La at 3.31 Å"}, "lowest_mixture_of_other_formulas": [{"formula": "La3Au2Si4", "space_group": "C2/m", "share_of_atoms": 0.5, "formation_energy_eV_per_atom": -0.917, "structure_is_from": "Alexandria"}, {"formula": "La3Au4Si2", "space_group": "C2/m", "share_of_atoms": 0.5, "formation_energy_eV_per_atom": -0.915, "structure_is_from": "Alexandria"}], "energy_above_that_mixture_meV_per_atom": -11}, "notes_on_the_results": {"notes": ["The crystal lies 13 meV per atom above another structure of this formula, one built by analogy with a form of YAuSi, in space group P6_3/mmc. That structure has a formation energy of −0.940 eV per atom and 23.5 Å³ per atom, and is listed with 6 atoms in its primitive cell. On its own mesh of k-points, that structure's gap is zero in r²SCAN.", "The relaxed crystal is itself among the listed phases, one built by analogy with a form of LuAuSi.", "No lower state came from starting with parallel or opposed spins."]}, "run_times": {"relaxation_and_ground_state": ["The learned potential PET-MAD, first guess at the structure, which DFT may not use (3 atoms): 11 s on 4 vCPUs (AMD EPYC).", "Our DFT code, r²SCAN single point, 11 runs: from 5 s (3 atoms, 10×10×10 k-mesh, light settings) to 35 s (6 atoms, 405 k-points, spin-polarised, light settings) on 4 vCPUs (AMD EPYC), summing to 2.5 min.", "Our DFT code, r²SCAN relaxation (3 atoms, 9×9×9 k-mesh, 5 steps): 11 s on 4 vCPUs (AMD EPYC).", "Our DFT code, r²SCAN relaxation (3 atoms, 3,600 k-points, 4 steps): 11 s on 16 vCPUs (AMD EPYC).", "Our DFT code, r²SCAN single point with band energies (3 atoms, 9×9×9 k-mesh, bands at 236 k-points): 10 s on 4 vCPUs (AMD EPYC).", "Our DFT code, r²SCAN single point with density of states (3 atoms, 13×13×13 k-mesh): 17 s on 4 vCPUs (AMD EPYC).", "Our DFT code, r²SCAN+SOC single point with density of states (3 atoms, 13×13×13 k-mesh): 12 s on 16 vCPUs (AMD EPYC).", "Together these used 19 vCPU-minutes."]}}